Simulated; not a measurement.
{"material": "amorphous Si₀.₉Mg₀.₁O₁.₉ on monolayer MoS₂", "family": "amorphous insulators on monolayer channels", "design": {"channel": "MoS2", "host": "Si", "guest": "Mg", "share": 0.1, "nitrogen": 0}, "what": "one periodic stack of amorphous Si₀.₉Mg₀.₁O₁.₉ and monolayer MoS₂, with two interfaces", "formula": "Mg4Mo12H8O88S24Si40", "method": "A stack is periodic, with one perfect trigonal prismatic sheet of 12 formula units between the two faces of a film of the insulator. The film was melted and quenched alone by the learned potential PET-MAD, with every mass set to 25 u, and four hydrogens on each face, which extra anions balance (two H₂O in an oxide). Restraints kept it within 21 Å, the anions apart, and each hydrogen on an anion near its face. That potential, with D3's dispersion, laid the sheet on the film and set the stack's height. Then r²SCAN+rVV10 relaxed its atoms for up to about eight steps at Γ, and r²SCAN at one other k-point lined up the sheet and the film's middle by the potentials at their atoms. The insulator's edges are medians over 6 cells of the glass alone, which PET-MAD quenched and r²SCAN relaxed. They are from PBE0 with 1/ε∞ of exact exchange, in one snapshot of PET-MAD's zero-point and 300 K vibrations. The sheet is cut from the 2H crystal, as r²SCAN+rVV10 relaxes that. Its edges are the free sheet's in HSE06, each moved as spin–orbit coupling moves r²SCAN's. The code is our DFT code, but for the crystal, the spin–orbit shifts and the glass's ε∞, which are VASP's.", "check_against_measurements": {"summary": "This method failed its check, against 20 barriers for holes by photoemission on MoS₂ and WS₂ of one or more layers. A change of insulator was 1.31 eV off (root mean square), where 0.5 was allowed and predicting no change gives 1.28. The values were 1.0 eV off, and the worst, one each of TiO₂ and ZnO, 2.5 eV. Three changes of channel on silica were 0.95 eV off, against 0.57. Six conduction edges by internal photoemission were from 0.4 eV too low to 1.4 eV too high. These figures are from before hydrogen was tethered to the anions in the melt. The channel's gap, which the barrier for electrons subtracts, is unchecked, as are the density, the permittivity and the bonds.", "properties": {}}, "caveats": ["The barriers rest on the dipoles of the film's faces, which the potential and the assumed amount of hydrogen set, and the standard errors leave that out. The potential feels no long-range field, and nothing keeps a film unpolarised. So a stack's barriers are for the film's middle, between faces whose own can differ by 2 eV. An insulator that is grown on a sheet may meet it quite differently, and its screening of the sheet's gap isn't included.", "A stack has a gap if r²SCAN gives it over 0.3 eV at its one k-point. The others are averaged in, and the mean is unsound if they are the majority.", "By our own rule, a cell is partly crystallised if its cations' strongest Bragg peak is over half a perfect crystal's. Glassy ones have 0.15 to 0.4 of it, and some lie between.", "The hybrid's gaps of these glasses can miss those of real films by about 2 eV either way. Silica's is 9.9 eV against a measured 8.9 (Afanas'ev and Stesmans, 2000).", "The quick quench leaves defects in some films, such as molecules of water, or silicon with under four anions."], "against_photoemission": "This very pair wasn't compared. In the check's SiO₂ on monolayer MoS₂, the insulator's conduction edge over the channel's valence edge is 1.41 eV above one group's measured value. In the check's SiO₂ on multilayer MoS₂, the insulator's conduction edge over the channel's valence edge is 0.97 eV above one group's measured value. This design may miss by another amount.", "this_stack": {"electron_barrier_ev": 2.081, "hole_barrier_ev": 4.701, "r2scan_gap_at_one_k_point_ev": 2.066}, "mean_of_all_stacks": {"electron_barrier_ev": 2.899, "hole_barrier_ev": 3.879, "percent_with_a_gap": 100.0}, "partly_crystallised": false, "strongest_bragg_peak_of_the_cations": 0.18, "closest_pair_across_without_hydrogen": {"atoms": "S–O", "angstrom": 2.99}, "hydrogens_on_no_anion": 0, "oxygens_with_two_or_more_hydrogens": 0, "silicons_with_under_four_anions": 0, "quench_ps": 13.8, "structure_from_learned_potential": {"lattice_angstrom": [[11.0, 0.0, 0.0], [-5.5, 9.526, 0.0], [0.0, 0.0, 27.55]], "sites_fractional": [["Mo", 0.1702, 0.6796, 0.0659], ["S", 0.8352, 0.3449, 0.0102], ["S", 0.8364, 0.3473, 0.123], ["Mo", 0.3355, 0.0127, 0.0665], ["S", 0.0028, 0.6791, 0.0092], ["S", 0.0035, 0.6821, 0.1208], ["Mo", 0.1674, 0.1784, 0.0658], ["S", 0.834, 0.8465, 0.0101], ["S", 0.8377, 0.8474, 0.1229], ["Mo", 0.3354, 0.5125, 0.0668], ["S", 0.0005, 0.179, 0.0098], ["S", 0.0028, 0.1798, 0.123], ["Mo", 0.5029, 0.847, 0.0677], ["S", 0.1693, 0.5118, 0.01], ["S", 0.1681, 0.5126, 0.1228], ["Mo", 0.5016, 0.3455, 0.0667], ["S", 0.1705, 0.0134, 0.0093], ["S", 0.1684, 0.0132, 0.1225], ["Mo", 0.6693, 0.6798, 0.0672], ["S", 0.3361, 0.347, 0.0099], ["S", 0.3324, 0.3433, 0.1221], ["Mo", 0.8356, 0.0133, 0.0668], ["S", 0.5031, 0.6819, 0.0117], ["S", 0.5022, 0.679, 0.1238], ["Mo", 0.6688, 0.179, 0.0671], ["S", 0.3379, 0.847, 0.0103], ["S", 0.3346, 0.8465, 0.1231], ["Mo", 0.8355, 0.5124, 0.066], ["S", 0.5026, 0.1793, 0.0104], ["S", 0.5011, 0.1792, 0.1233], ["Mo", 0.0029, 0.8476, 0.0653], ["S", 0.6682, 0.5133, 0.0103], ["S", 0.6694, 0.5123, 0.1231], ["Mo", 0.002, 0.3454, 0.0665], ["S", 0.6684, 0.0122, 0.0108], ["S", 0.6702, 0.0137, 0.1238], ["O", 0.8726, 0.5438, 0.3828], ["Si", 0.9754, 0.3497, 0.6703], ["O", 0.3876, 0.6055, 0.5625], ["O", 0.5253, 0.3152, 0.7174], ["Si", 0.5479, 0.2854, 0.7729], ["Si", 0.4599, 0.2324, 0.6674], ["Si", 0.8849, 0.5292, 0.2693], ["O", 0.8759, 0.7884, 0.5849], ["O", 0.9596, 0.5992, 0.2182], ["Si", 0.9968, 0.341, 0.3195], ["O", 0.6212, 0.3924, 0.5197], ["Si", 0.1842, 0.9821, 0.5286], ["Si", 0.4904, 0.8808, 0.3927], ["O", 0.8303, 0.336, 0.684], ["O", 0.2737, 0.0991, 0.5711], ["O", 0.6948, 0.6485, 0.353], ["O", 0.4569, 0.8025, 0.7501], ["Si", 0.9676, 0.4806, 0.405], ["O", 0.3508, 0.4935, 0.8232], ["Si", 0.5751, 0.8872, 0.7043], ["Si", 0.7193, 0.1335, 0.7723], ["O", 0.6674, 0.847, 0.5933], ["O", 0.6691, 0.0493, 0.7208], ["O", 0.2007, 0.96, 0.7456], ["O", 0.8099, 0.629, 0.4709], ["O", 0.164, 0.0408, 0.4075], ["Si", 0.9259, 0.0176, 0.4944], ["O", 0.5514, 0.5261, 0.4509], ["O", 0.1272, 0.4664, 0.7703], ["O", 0.32, 0.2421, 0.6528], ["O", 0.1061, 0.5128, 0.6698], ["O", 0.4339, 0.9298, 0.3446], ["O", 0.148, 0.376, 0.5576], ["O", 0.0645, 0.0085, 0.5085], ["O", 0.7221, 0.8789, 0.3094], ["O", 0.4591, 0.6113, 0.3143], ["Si", 0.8809, 0.0201, 0.2987], ["O", 0.5918, 0.4292, 0.8018], ["Si", 0.6092, 0.2519, 0.2668], ["O", 0.4501, 0.8657, 0.558], ["O", 0.3632, 0.8225, 0.4321], ["Si", 0.9766, 0.7212, 0.5814], ["O", 0.4715, 0.5904, 0.9101], ["O", 0.6192, 0.6683, 0.8252], ["O", 0.1388, 0.5885, 0.4082], ["O", 0.1678, 0.4127, 0.3178], ["Si", 0.2113, 0.7046, 0.4511], ["Si", 0.7415, 0.7867, 0.5592], ["O", 0.0704, 0.1378, 0.6052], ["O", 0.7187, 0.4198, 0.2642], ["O", 0.6683, 0.246, 0.7785], ["Si", 0.3114, 0.1136, 0.4331], ["O", 0.5682, 0.2957, 0.623], ["O", 0.3541, 0.3351, 0.3034], ["Si", 0.2137, 0.3405, 0.8423], ["Si", 0.4719, 0.874, 0.8056], ["O", 0.9475, 0.346, 0.3756], ["O", 0.4509, 0.4274, 0.2162], ["Mg", 0.3234, 0.5735, 0.7566], ["Si", 0.3298, 0.4511, 0.329], ["O", 0.9601, 0.444, 0.2888], ["O", 0.0832, 0.7373, 0.4648], ["Mg", 0.7266, 0.2578, 0.6251], ["Si", 0.4744, 0.627, 0.854], ["O", 0.1993, 0.1803, 0.2264], ["O", 0.743, 0.6458, 0.7399], ["Si", 0.5755, 0.9267, 0.5986], ["O", 0.7869, 0.8753, 0.5094], ["Mg", 0.4325, 0.2413, 0.5262], ["O", 0.3881, 0.3723, 0.558], ["O", 0.4035, 0.1663, 0.7966], ["O", 0.6211, 0.5862, 0.6471], ["Si", 0.617, 0.5745, 0.7796], ["O", 0.2795, 0.2709, 0.8772], ["Si", 0.3077, 0.4497, 0.5396], ["Si", 0.6393, 0.6547, 0.6975], ["O", 0.8835, 0.2077, 0.7839], ["O", 0.1681, 0.9884, 0.8394], ["Si", 0.6551, 0.5362, 0.4941], ["O", 0.6092, 0.0468, 0.4043], ["Si", 0.8511, 0.6656, 0.3568], ["O", 0.8964, 0.1794, 0.3002], ["O", 0.4012, 0.0649, 0.6788], ["O", 0.9832, 0.0368, 0.344], ["Si", 0.3499, 0.2794, 0.2468], ["O", 0.1139, 0.377, 0.8752], ["O", 0.9259, 0.5894, 0.5446], ["Si", 0.3226, 0.7071, 0.5551], ["Si", 0.5278, 0.0942, 0.3641], ["O", 0.9286, 0.0233, 0.436], ["O", 0.5007, 0.8722, 0.653], ["O", 0.9391, 0.0006, 0.2482], ["O", 0.3398, 0.4344, 0.3876], ["O", 0.9215, 0.4599, 0.4625], ["O", 0.9424, 0.8094, 0.3869], ["Mg", 0.5701, 0.465, 0.5928], ["Si", 0.611, 0.731, 0.3379], ["O", 0.3552, 0.2663, 0.4567], ["O", 0.643, 0.6241, 0.5416], ["O", 0.9058, 0.662, 0.3024], ["O", 0.2401, 0.6632, 0.5043], ["O", 0.5563, 0.781, 0.3856], ["O", 0.4988, 0.5669, 0.7379], ["O", 0.2183, 0.7882, 0.685], ["Si", 0.2393, 0.9436, 0.6902], ["Si", 0.3862, 0.4253, 0.441], ["Si", 0.9369, 0.6029, 0.4858], ["Si", 0.2792, 0.0053, 0.7974], ["O", 0.455, 0.2123, 0.2497], ["Si", 0.0, 0.9747, 0.3937], ["Si", 0.1977, 0.1167, 0.6213], ["O", 0.299, 0.4565, 0.4807], ["O", 0.2161, 0.6808, 0.5984], ["O", 0.6272, 0.0068, 0.8115], ["O", 0.6612, 0.0887, 0.5937], ["Si", 0.0436, 0.3003, 0.7627], ["O", 0.661, 0.1649, 0.2333], ["O", 0.9404, 0.2805, 0.6142], ["O", 0.433, 0.1386, 0.3969], ["O", 0.4427, 0.7541, 0.8451], ["Si", 0.1327, 0.6588, 0.6476], ["O", 0.6113, 0.2106, 0.3244], ["O", 0.1417, 0.9726, 0.6526], ["O", 0.9325, 0.1441, 0.5272], ["O", 0.308, 0.0359, 0.4865], ["O", 0.0323, 0.2661, 0.7044], ["O", 0.1252, 0.8384, 0.5572], ["O", 0.3479, 0.9093, 0.8111], ["O", 0.1363, 0.2456, 0.7942], ["O", 0.9916, 0.6645, 0.6336], ["O", 0.6708, 0.8152, 0.7004], ["Si", 0.0182, 0.2312, 0.5751], ["H", 0.9741, 0.6922, 0.2135], ["H", 0.4139, 0.4899, 0.2141], ["H", 0.7436, 0.1643, 0.2448], ["H", 0.0422, 0.0722, 0.2399], ["H", 0.082, 0.98, 0.8274], ["H", 0.079, 0.4312, 0.8591], ["H", 0.4404, 0.495, 0.9199], ["H", 0.2533, 0.1738, 0.8716]]}, "structure_after_r2scan": {"lattice_angstrom": [[11.0, 0.0, 0.0], [-5.5, 9.526, 0.0], [0.0, 0.0, 27.55]], "sites_fractional": [["Mo", 0.1536, 0.7413, 0.0614], ["S", 0.82, 0.4076, 0.0047], ["S", 0.8197, 0.4065, 0.118], ["Mo", 0.3196, 0.0748, 0.0613], ["S", 0.9867, 0.7408, 0.0048], ["S", 0.987, 0.7426, 0.1176], ["Mo", 0.1523, 0.2401, 0.0606], ["S", 0.8193, 0.9073, 0.0046], ["S", 0.8205, 0.908, 0.1181], ["Mo", 0.32, 0.5757, 0.0611], ["S", 0.9854, 0.2404, 0.0044], ["S", 0.987, 0.2407, 0.118], ["Mo", 0.4868, 0.9088, 0.062], ["S", 0.1532, 0.5749, 0.0045], ["S", 0.1534, 0.5742, 0.118], ["Mo", 0.4876, 0.4079, 0.0612], ["S", 0.1531, 0.0738, 0.0041], ["S", 0.1528, 0.0748, 0.1179], ["Mo", 0.6536, 0.741, 0.0616], ["S", 0.3206, 0.4087, 0.0044], ["S", 0.3186, 0.4074, 0.1167], ["Mo", 0.8197, 0.0742, 0.0613], ["S", 0.4877, 0.7443, 0.0056], ["S", 0.4866, 0.7409, 0.1184], ["Mo", 0.6532, 0.2409, 0.0613], ["S", 0.3204, 0.908, 0.0049], ["S", 0.3194, 0.9085, 0.1184], ["Mo", 0.8201, 0.574, 0.0616], ["S", 0.4868, 0.241, 0.0046], ["S", 0.4867, 0.2411, 0.1181], ["Mo", 0.9868, 0.9084, 0.061], ["S", 0.6549, 0.5749, 0.005], ["S", 0.6534, 0.5738, 0.1184], ["Mo", 0.9868, 0.4075, 0.0612], ["S", 0.6528, 0.074, 0.0048], ["S", 0.6541, 0.0751, 0.1183], ["O", 0.8802, 0.5354, 0.3824], ["Si", 0.9786, 0.3336, 0.6725], ["O", 0.3939, 0.5901, 0.5612], ["O", 0.529, 0.2999, 0.719], ["Si", 0.5464, 0.2653, 0.7747], ["Si", 0.4637, 0.2163, 0.6693], ["Si", 0.8925, 0.5198, 0.2676], ["O", 0.8833, 0.7737, 0.5859], ["O", 0.9591, 0.5821, 0.2151], ["Si", 0.0041, 0.3313, 0.3177], ["O", 0.6267, 0.3778, 0.52], ["Si", 0.1901, 0.9676, 0.529], ["Si", 0.4994, 0.8677, 0.3943], ["O", 0.8336, 0.3223, 0.6849], ["O", 0.279, 0.0837, 0.5719], ["O", 0.7014, 0.6361, 0.3525], ["O", 0.46, 0.7924, 0.7479], ["Si", 0.9731, 0.4691, 0.4036], ["O", 0.3569, 0.4628, 0.8298], ["Si", 0.5821, 0.8743, 0.7041], ["Si", 0.7226, 0.1144, 0.7742], ["O", 0.6742, 0.8322, 0.5945], ["O", 0.6797, 0.0352, 0.7214], ["O", 0.2001, 0.9369, 0.7467], ["O", 0.8126, 0.6151, 0.4713], ["O", 0.1681, 0.0291, 0.4084], ["Si", 0.9312, 0.0031, 0.4955], ["O", 0.5514, 0.516, 0.4542], ["O", 0.1338, 0.4546, 0.7739], ["O", 0.3239, 0.2254, 0.6541], ["O", 0.1093, 0.4959, 0.6705], ["O", 0.4476, 0.9177, 0.3455], ["O", 0.1538, 0.3608, 0.5617], ["O", 0.0693, 0.9931, 0.5099], ["O", 0.7274, 0.8696, 0.3114], ["O", 0.4647, 0.6011, 0.3158], ["Si", 0.8869, 0.0097, 0.2991], ["O", 0.5952, 0.4095, 0.804], ["Si", 0.6193, 0.2408, 0.2702], ["O", 0.4568, 0.8503, 0.5578], ["O", 0.3689, 0.8089, 0.4327], ["Si", 0.9836, 0.706, 0.5811], ["O", 0.4896, 0.5992, 0.9141], ["O", 0.6241, 0.6485, 0.8296], ["O", 0.1442, 0.5765, 0.4079], ["O", 0.175, 0.4, 0.3172], ["Si", 0.2162, 0.6913, 0.4509], ["Si", 0.7483, 0.7718, 0.5606], ["O", 0.0739, 0.1191, 0.6068], ["O", 0.7254, 0.4091, 0.2671], ["O", 0.6615, 0.2187, 0.7804], ["Si", 0.3168, 0.1003, 0.4329], ["O", 0.5718, 0.279, 0.6247], ["O", 0.3654, 0.3226, 0.3081], ["Si", 0.2138, 0.3127, 0.8474], ["Si", 0.475, 0.8561, 0.8043], ["O", 0.9535, 0.3356, 0.3739], ["O", 0.4394, 0.3986, 0.2184], ["Mg", 0.3321, 0.5648, 0.7666], ["Si", 0.3369, 0.4402, 0.3297], ["O", 0.9713, 0.4374, 0.2872], ["O", 0.0879, 0.7242, 0.4647], ["Mg", 0.7311, 0.2426, 0.626], ["Si", 0.4771, 0.6057, 0.8574], ["O", 0.1991, 0.1522, 0.2361], ["O", 0.7449, 0.6284, 0.743], ["Si", 0.5825, 0.9128, 0.5983], ["O", 0.7929, 0.8602, 0.5108], ["Mg", 0.4391, 0.2258, 0.5262], ["O", 0.3931, 0.3556, 0.5587], ["O", 0.3977, 0.1489, 0.7966], ["O", 0.6178, 0.5651, 0.6508], ["Si", 0.6212, 0.5564, 0.7834], ["O", 0.2664, 0.2293, 0.8808], ["Si", 0.3105, 0.4315, 0.5407], ["Si", 0.6393, 0.6359, 0.7011], ["O", 0.8863, 0.1972, 0.7865], ["O", 0.1692, 0.9631, 0.8414], ["Si", 0.6588, 0.5222, 0.4953], ["O", 0.6152, 0.0333, 0.4075], ["Si", 0.8588, 0.6558, 0.3551], ["O", 0.9028, 0.1699, 0.2984], ["O", 0.4055, 0.0493, 0.6813], ["O", 0.9878, 0.033, 0.3458], ["Si", 0.3524, 0.257, 0.2522], ["O", 0.1216, 0.3579, 0.8807], ["O", 0.9318, 0.5753, 0.5438], ["Si", 0.3288, 0.6917, 0.5547], ["Si", 0.5381, 0.0813, 0.3657], ["O", 0.9333, 0.0098, 0.4374], ["O", 0.5088, 0.8613, 0.6527], ["O", 0.9458, 0.9835, 0.2504], ["O", 0.3432, 0.4272, 0.3892], ["O", 0.9252, 0.4465, 0.4612], ["O", 0.9482, 0.7999, 0.3857], ["Mg", 0.5731, 0.4491, 0.595], ["Si", 0.6176, 0.7197, 0.3386], ["O", 0.3639, 0.254, 0.4561], ["O", 0.6502, 0.6084, 0.5441], ["O", 0.9157, 0.6531, 0.3013], ["O", 0.244, 0.6488, 0.5043], ["O", 0.5655, 0.7679, 0.3879], ["O", 0.5014, 0.5519, 0.7427], ["O", 0.2243, 0.7717, 0.6849], ["Si", 0.2433, 0.9257, 0.6914], ["Si", 0.3879, 0.4116, 0.4419], ["Si", 0.9405, 0.5888, 0.4848], ["Si", 0.2792, 0.986, 0.7985], ["O", 0.4617, 0.1951, 0.2563], ["Si", 0.0046, 0.9644, 0.3938], ["Si", 0.2026, 0.0995, 0.6223], ["O", 0.2931, 0.4314, 0.4821], ["O", 0.2239, 0.6635, 0.5988], ["O", 0.633, 0.9825, 0.8122], ["O", 0.6684, 0.075, 0.5933], ["Si", 0.0481, 0.2888, 0.7662], ["O", 0.6716, 0.1554, 0.2364], ["O", 0.9436, 0.2609, 0.6168], ["O", 0.437, 0.1213, 0.3969], ["O", 0.4297, 0.717, 0.8368], ["Si", 0.1389, 0.642, 0.6477], ["O", 0.6275, 0.2015, 0.328], ["O", 0.1471, 0.9554, 0.6534], ["O", 0.9392, 0.1298, 0.5288], ["O", 0.3133, 0.0233, 0.4868], ["O", 0.0345, 0.2524, 0.7079], ["O", 0.1331, 0.8238, 0.5576], ["O", 0.356, 0.8969, 0.8113], ["O", 0.1365, 0.2296, 0.7973], ["O", 0.9983, 0.6477, 0.633], ["O", 0.6732, 0.7973, 0.7018], ["Si", 0.0226, 0.2144, 0.5774], ["H", 0.9625, 0.6675, 0.205], ["H", 0.3809, 0.4207, 0.1985], ["H", 0.7568, 0.1583, 0.2467], ["H", 0.0551, 0.0549, 0.2436], ["H", 0.0708, 0.9163, 0.8337], ["H", 0.0908, 0.4181, 0.8668], ["H", 0.4212, 0.5289, 0.9361], ["H", 0.2311, 0.1306, 0.8744]]}, "definitions": "The barrier for holes is the channel's valence edge less the insulator's, and that for electrons is the insulator's conduction edge less the channel's. By our own rule, the glass's valence edge passes over one filled level for every 20 anions, which in oxides usually puts it 0.2 to 0.7 eV under the highest, and with nitrogen can put it further. Its conduction edge passes over up to as many empty levels that are spread over fewer than ten atoms.", "run_times": ["r²SCAN and HSE06 on the channel in our DFT code, 2 runs (3 to 12 atoms): 8 to 30 s each on 16 vCPUs (AMD EPYC, Intel Xeon).", "melt, quench and vibrations of the glass with PET-MAD, 6 runs (116 atoms): 1,085 to 1,237 s each on 4 vCPUs (Intel Xeon).", "r²SCAN relaxation of the glass in our DFT code, 6 runs (116 atoms): 180 to 485 s each on 16 vCPUs (AMD EPYC, Intel Xeon).", "levels of the glass in our DFT code, once with HSE06 and twice with dielectric-dependent PBE0, 6 runs (116 atoms): 208 to 313 s each on 16 vCPUs (AMD EPYC).", "melt and quench of the film with PET-MAD, 16 runs (140 atoms): 2,086 to 3,187 s each on 4 vCPUs (AMD EPYC).", "relaxation of the sheet on the film with PET-MAD and D3, 16 runs (176 atoms): 376 to 740 s each on 4 vCPUs (AMD EPYC).", "r²SCAN+rVV10 relaxation of the stack in our DFT code, 16 runs (176 atoms): 54 to 127 s each on 16 vCPUs (AMD EPYC, Intel Xeon)."]}